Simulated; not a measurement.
{"formula": "MgF2", "space_group": "P4_2/mnm", "property": "an insulator's band gap by Slater's half-occupation idea, a semilocal stand-in for GW", "method": {"name": "the DFT-1/2 method, starting from the crystal as relaxed in r²SCAN", "program": "VASP 6.6.1; Quantum ESPRESSO 7.5 for the free atoms' tabulated potentials", "run_in": "PBEsol-1/2", "in_general": "Ferreira, Marques and Teles's method (2008) adds to PBEsol the change in an atom's potential on losing half an electron, cut off to give the widest gap. It is self-consistent, without spin–orbit coupling. Against Tran and Blaha's measured gaps (2017), ours average 0.3 eV too wide for 32 semiconductors (at worst 1.0), and too narrow for five wide-gap oxides (0.5), seven wide-gap halides (1.0), and copper(I) oxide and halides (0.9). Quantum ESPRESSO's atomic code gives that change in the potential, and VASP the levels. Our own scripts trim the change, add it to the PAW data, choose the shells and radii, and find the band edges.", "caveats": ["Its base functional and its rule for d shells were kept here partly because the alternatives overshot measured gaps further, and this crystal may have been among those compared."]}, "structure": {"cell": {"a": 4.622, "c": 3.047}, "sites": [["Mg", "2a", 0, 0, 0], ["F", "4f", 0.3029, 0.3029, 0]], "relaxed_in": "r²SCAN", "starting_structure": "a measured one from the Crystallography Open Database"}, "values": {"band_gap_in_PBEsol-1/2_in_eV": 10.75, "excess_of_the_least_direct_gap_over_the_band_gap_in_PBEsol-1/2_in_eV": 0}, "notes_on_the_results": {"notes": ["Band gap in PBEsol-1/2, by VASP, on the structure that r²SCAN gave: 10.75 eV, direct, at Γ.", "In plain PBEsol, the valence top's projection on the atoms' orbitals is 100% F p. Half an electron was taken from F 2p.", "The radius was scanned on a coarser k-mesh, where plain PBEsol gives a gap of 6.96 eV. With F 2p's potential cut off at 1.17, 1.37 and 1.61 Å, the gap is 10.59, 10.71 and 10.10 eV, so 1.30 Å was taken, at the peak of a curve through those.", "With the correction, the projection is 100% F p at the valence top, and 55% Mg s and 45% F s at the conduction bottom. Only 34% of the bottom projects on the atoms' orbitals, so much of it lies outside their spheres, which those shares don't show.", "Band gap in r²SCAN itself, by our DFT code in the ground state: 8.07 eV, direct, at Γ."]}, "run_times": {"this_calculation": ["VASP, PBEsol-1/2 ground state and band-edge search, with the coarser runs that choose the correction (6 atoms, 128 k-points): 38 s on 16 vCPUs (AMD EPYC)."]}}